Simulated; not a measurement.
{"formula": "HfCu2Ag", "space_group": "Fm-3m", "property": "orbital make-up of the electronic states", "method": {"name": "r²SCAN, with Löwdin's projections of the states", "program": "our DFT code", "known_error": "In our tests on 61 crystals, our DFT code and VASP agreed within 0.05 eV on a centre and 1 point on a share nine times in ten, but another choice of orbitals often changes a share by 10 to 60% of itself, and typically moves a centre by 0.1 eV, or by 0.3 for an early metal's d and 0.7 for a metal's p."}, "notes": ["Our DFT code projects the states on free atoms' orbitals, made orthogonal by Löwdin's method, and our own script averages over energy, so counts and shares are approximate.", "A shell's centre is the mean energy of the middle 80% of its filled states, over all its element's atoms, and its marks are the means around their 10% and 90% points. Its count includes its share of the bonds, so a formally empty shell has one too.", "Energies are from the Fermi level, and states are counted down to −12 eV, or −17 for Hf 5d. A shell may have gaps between its marks, so its centre is a mean and needn't be a level. Weight in a distant band can pull a mark far out, and the centre too.", "Densities of states are of both spins, and are converged to about 5%, except beside narrow peaks and in dips. Those at the Fermi level are averaged over about 0.1 eV, so beside a steep edge they take in its tail.", "The rest of the states lies in shells that aren't named, such as most elements' outer s, or in no orbital, as between the atoms. Most metals' empty p shells aren't projected on, so their neighbours' counts and shares take in part of that weight.", "These states are calculated without spin–orbit coupling, which would split Hf 5d."], "values": {"filled_shells": {"Hf 5d": {"electrons_per_atom": 3.4, "centre_eV": -2.35, "lower_mark_eV": -5.7, "upper_mark_eV": -0.2}, "Cu 3d": {"electrons_per_atom": 9.7, "centre_eV": -3.21, "lower_mark_eV": -4.4, "upper_mark_eV": -2.5}, "Ag 4d": {"electrons_per_atom": 9.7, "centre_eV": -5.2, "lower_mark_eV": -6.0, "upper_mark_eV": -3.0}}, "states_at_the_fermi_level_per_eV_per_atom": 0.55, "mean_states_per_eV_per_atom_in_ranges_from_the_fermi_level": {"−1.5 to 0 eV": 0.53, "−0.3 to 0 eV": 0.73, "0 to 0.3 eV": 0.43, "0 to 1.5 eV": 0.33}, "shares_at_the_fermi_level_percent": {"Hf 5d": 63, "Cu 3d": 13, "Ag 4d": 3, "the rest": 21}, "states_at_the_fermi_level_per_eV_per_atom_of_its_element": {"Hf 5d": 1.39, "Cu 3d": 0.14, "Ag 4d": 0.067}}, "structure": {"cell": {"a": 6.232}, "sites": [["Hf", "4a", 0, 0, 0], ["Cu", "8c", 0.25, 0.25, 0.25], ["Ag", "4b", 0.5, 0.5, 0.5]], "relaxed_in": "r²SCAN", "starting_structure": "a calculated one from the Alexandria database"}, "ground_state": {"method": "r²SCAN", "program": "our DFT code", "energy_above_hull_meV_per_atom": 104, "magnetic_order": "none"}, "notes_on_the_results": {"notes": ["Within 1.5 eV of the Fermi level the density of states, per eV and atom and averaged over about 0.1 eV, is highest (0.77) at −0.20 eV. It stays above half of that from −1.88 to +0.28 eV, which reaches beyond those 1.5 eV. Within 1.5 eV of the Fermi level it is lowest (0.22) at +1.00 eV."]}, "run_times": {"this_property": ["Our DFT code, r²SCAN single point with density of states (4 atoms, 10×10×10 k-mesh, 18×18×18 k-mesh for the density of states): 16 s on 4 vCPUs (Intel Xeon)."]}}